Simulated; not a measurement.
{"series": "H beside W on the Ga site of β-Ga₂O₃ in a stack of amorphous Al₂O₃ on β-Ga₂O₃(-201), by its depth at interface 1, β-Ga₂O₃(-201) under amorphous Al₂O₃", "what_changes": "its depth, and with it the local bonds and strain, which differ from site to site", "about": "These values are gathered from the members' own records, and the series may have further members that aren't given here. A pair of members is compared in the methods that have both. The methods disagree on it if two put it in opposite orders, each by more than any stated margin, and it's otherwise too close to tell if one is within that margin. Signs are counted likewise. A percentage is null where the mean size is within the margin. Agreement between methods doesn't show that they're right.", "quantities": [{"quantity": "the binding energy against the free atoms or radicals, in eV, with the Fermi level at mid-gap in β-Ga₂O₃", "methods_and_checks": ["Plane-wave PAW DFT, with waves that fade out about a cutoff of 510 eV and end at 561, the one k-point (¼, ¼, ¼) and 0.01 eV of Gaussian smearing. The meta-GGA r²SCAN and the screened hybrid HSE06 each relaxed all the atoms, at a fixed lattice. The learned potential PET-MAD proposed the forms. Each defect is in its lowest held charge, and a group such as OH is whole unless a note says otherwise. A layer's band edges are calculated apart, in the same functional on a k-mesh, and lined up by the potential at its inner atoms. They are the bulk material's, and lack a thin layer's confinement, though a monolayer's are those of the lone sheet. A crystal's have r²SCAN's shift from spin–orbit coupling, which nothing else has, and a glass's lie in the tails of its bands. Against 10 measured activation energies of H₂'s reaction with dangling bonds and of the H's loss, with zero-point terms, HSE06 was 0.35 eV off on average (16% of their size). That missed our marks, but beat predicting no change between like cases. The others' mean misses were: HISS 0.36 eV (17%), r²SCAN 0.39 eV (18%). At the Si and Ge of a channel, its barriers counted from H₂ in the gas were on average 0.33 eV too low (21%), and its energies to free an H atom 0.48 eV too high (18%). Some of the measured barriers count from H₂ dissolved in the oxide, which could move that first error by 0.1 eV (6%) either way. Those are all in Si, SiGe, SiC or SiO₂, and no other material's, passivant's or step's energy was checked. r²SCAN's anharmonic X–H stretches were on average 2.6% from 12 measured ones, some of them on free surfaces. That failed our check, as it did no better between like cases than predicting no change. Against 10 measured levels of dangling bonds at Si and SiC under SiO₂, HSE06 was 0.58 eV off on average (28% of the gap). That failed our check, as it did no better between like cases than predicting no change. On Si its +1/0 levels were on average 0.31 eV too low (28%), and its 0/−1 levels 0.13 eV too high (12%). On SiC those of a C adatom over a second-layer C, which may not be the measured centre, were 2.01 eV too high (62%). Against 46 measured levels of main-group defects in bulk crystals, placed in the middle of such stacks' channels, HSE06 gave a value for 43, and was 0.13 eV off on average (7% of the gap). That missed our marks, but beat predicting no change between like cases. Against 24 measured levels of transition metals placed likewise, HSE06 was 0.18 eV off on average (13% of the gap). That passed our check. Against 9 measured levels in insulators, which are less surely assigned, HSE06 gave a value for 7, and was 0.54 eV off on average (8% of the insulator's calculated gap), mostly too low. That missed our marks, but beat predicting no change between like cases. Against 36 measured valence offsets at insulators, HSE06 was 0.73 eV off on average (36% of their size), mostly too low. That missed our marks, but beat predicting no change between like cases. HSE06's isotropic hyperfine couplings were a median of 22% from 9 measured ones. That missed our marks, but beat predicting no change between like cases. For amorphous Al₂O₃ on β-Ga₂O₃(-201), the HSE06 barrier for holes from β-Ga₂O₃ into amorphous Al₂O₃, as a mean over its interfaces, is 0.77 eV (14% of the latter layer's calculated gap) under the median of 3 laboratories' measurements, which span 0.8 eV. On amorphous Al₂O₃ on β-Ga₂O₃(-201): The Al₂O₃ has partly ordered, following the crystal, with its O in five planes, so it is no true glass, though its band edges are taken as the glass's."], "members": [{"member": "at a depth of 0.3 Å (Ga59, which was bonded to four O)", "note": "At mid-gap HSE06 has the charge +3 when bare, and +4 with the passivant. In HSE06's charge +4, +3 and +2 the passivant isn't bonded to W271, as it is in the rest. A level between the two sorts moves the passivant, which may have a barrier. With the passivant: In HSE06 these atoms have left their sites in the clean stack, by up to 2.7 Å: in charge −1, −2 and −3, O143. The energies and levels of such a charge include that rearrangement. With the passivant: In charge +2 the atoms ended in different forms in HSE06 and r²SCAN, so part of their difference is one of structure.", "HSE06": 2.5, "HISS": 2.84, "r²SCAN": 2.07}, {"member": "at a depth of 2.3 Å (Ga49, which was bonded to six O)", "note": "At mid-gap HSE06 has the charge +3 when bare, and +4 with the passivant. In HSE06's charge +4, +3, +2 and +1 the passivant isn't bonded to W271, as it is in the rest. A level between the two sorts moves the passivant, which may have a barrier. Bare: In charge +2 the atoms ended in different forms in HSE06 and r²SCAN, so part of their difference is one of structure. With the passivant: In charge +1 the atoms ended in different forms in HSE06 and r²SCAN, so part of their difference is one of structure.", "HSE06": 2.96, "HISS": 3.22, "r²SCAN": 2.73}, {"member": "at a depth of 7.0 Å (Ga29, which was bonded to six O)", "note": "At mid-gap HSE06 has the charge +2 when bare, and +3 with the passivant. In HSE06's charge +4, +3, +2 and +1 the passivant isn't bonded to W271, as it is in the rest. A level between the two sorts moves the passivant, which may have a barrier. With the passivant: In charge 0 the atoms ended in different forms in HSE06 and r²SCAN, so part of their difference is one of structure.", "HSE06": 2.4, "HISS": 2.4, "r²SCAN": 2.16}], "agreement": {"margin": 0.05, "all methods": {"on_each_member's_sign": {"agree": 3, "disagree": 0}, "on_each_pair's_order": {"agree": 2, "disagree": 1}}, "HISS against HSE06": {"on_each_member's_sign": {"agree": 3, "disagree": 0}, "on_each_pair's_order": {"agree": 3, "disagree": 0}, "mean_difference": 0.2, "mean_absolute_difference_as_percent_of_the_mean_size": 7.6, "mean_absolute_difference_in_changes_between_members_as_percent_of_their_mean_size": 60.7}, "r²SCAN against HSE06": {"on_each_member's_sign": {"agree": 3, "disagree": 0}, "on_each_pair's_order": {"agree": 2, "disagree": 1}, "mean_difference": -0.3, "mean_absolute_difference_as_percent_of_the_mean_size": 11.5, "mean_absolute_difference_in_changes_between_members_as_percent_of_their_mean_size": 35.7}}}, {"quantity": "the energy that passivation takes up, in eV, with atoms exchanged with their elements and the Fermi level at mid-gap in β-Ga₂O₃", "methods_and_checks": ["Plane-wave PAW DFT, with waves that fade out about a cutoff of 510 eV and end at 561, the one k-point (¼, ¼, ¼) and 0.01 eV of Gaussian smearing. The meta-GGA r²SCAN and the screened hybrid HSE06 each relaxed all the atoms, at a fixed lattice. The learned potential PET-MAD proposed the forms. Each defect is in its lowest held charge, and a group such as OH is whole unless a note says otherwise. A layer's band edges are calculated apart, in the same functional on a k-mesh, and lined up by the potential at its inner atoms. They are the bulk material's, and lack a thin layer's confinement, though a monolayer's are those of the lone sheet. A crystal's have r²SCAN's shift from spin–orbit coupling, which nothing else has, and a glass's lie in the tails of its bands. Against 10 measured activation energies of H₂'s reaction with dangling bonds and of the H's loss, with zero-point terms, HSE06 was 0.35 eV off on average (16% of their size). That missed our marks, but beat predicting no change between like cases. The others' mean misses were: HISS 0.36 eV (17%), r²SCAN 0.39 eV (18%). At the Si and Ge of a channel, its barriers counted from H₂ in the gas were on average 0.33 eV too low (21%), and its energies to free an H atom 0.48 eV too high (18%). Some of the measured barriers count from H₂ dissolved in the oxide, which could move that first error by 0.1 eV (6%) either way. Those are all in Si, SiGe, SiC or SiO₂, and no other material's, passivant's or step's energy was checked. r²SCAN's anharmonic X–H stretches were on average 2.6% from 12 measured ones, some of them on free surfaces. That failed our check, as it did no better between like cases than predicting no change. Against 10 measured levels of dangling bonds at Si and SiC under SiO₂, HSE06 was 0.58 eV off on average (28% of the gap). That failed our check, as it did no better between like cases than predicting no change. On Si its +1/0 levels were on average 0.31 eV too low (28%), and its 0/−1 levels 0.13 eV too high (12%). On SiC those of a C adatom over a second-layer C, which may not be the measured centre, were 2.01 eV too high (62%). Against 46 measured levels of main-group defects in bulk crystals, placed in the middle of such stacks' channels, HSE06 gave a value for 43, and was 0.13 eV off on average (7% of the gap). That missed our marks, but beat predicting no change between like cases. Against 24 measured levels of transition metals placed likewise, HSE06 was 0.18 eV off on average (13% of the gap). That passed our check. Against 9 measured levels in insulators, which are less surely assigned, HSE06 gave a value for 7, and was 0.54 eV off on average (8% of the insulator's calculated gap), mostly too low. That missed our marks, but beat predicting no change between like cases. Against 36 measured valence offsets at insulators, HSE06 was 0.73 eV off on average (36% of their size), mostly too low. That missed our marks, but beat predicting no change between like cases. HSE06's isotropic hyperfine couplings were a median of 22% from 9 measured ones. That missed our marks, but beat predicting no change between like cases. For amorphous Al₂O₃ on β-Ga₂O₃(-201), the HSE06 barrier for holes from β-Ga₂O₃ into amorphous Al₂O₃, as a mean over its interfaces, is 0.77 eV (14% of the latter layer's calculated gap) under the median of 3 laboratories' measurements, which span 0.8 eV. On amorphous Al₂O₃ on β-Ga₂O₃(-201): The Al₂O₃ has partly ordered, following the crystal, with its O in five planes, so it is no true glass, though its band edges are taken as the glass's."], "members": [{"member": "at a depth of 0.3 Å (Ga59, which was bonded to four O)", "note": "At mid-gap HSE06 has the charge +3 when bare, and +4 with the passivant. In HSE06's charge +4, +3 and +2 the passivant isn't bonded to W271, as it is in the rest. A level between the two sorts moves the passivant, which may have a barrier. With the passivant: In HSE06 these atoms have left their sites in the clean stack, by up to 2.7 Å: in charge −1, −2 and −3, O143. The energies and levels of such a charge include that rearrangement. With the passivant: In charge +2 the atoms ended in different forms in HSE06 and r²SCAN, so part of their difference is one of structure.", "HSE06": -0.24, "HISS": -0.58, "r²SCAN": 0.27}, {"member": "at a depth of 2.3 Å (Ga49, which was bonded to six O)", "note": "At mid-gap HSE06 has the charge +3 when bare, and +4 with the passivant. In HSE06's charge +4, +3, +2 and +1 the passivant isn't bonded to W271, as it is in the rest. A level between the two sorts moves the passivant, which may have a barrier. Bare: In charge +2 the atoms ended in different forms in HSE06 and r²SCAN, so part of their difference is one of structure. With the passivant: In charge +1 the atoms ended in different forms in HSE06 and r²SCAN, so part of their difference is one of structure.", "HSE06": -0.7, "HISS": -0.96, "r²SCAN": -0.39}, {"member": "at a depth of 7.0 Å (Ga29, which was bonded to six O)", "note": "At mid-gap HSE06 has the charge +2 when bare, and +3 with the passivant. In HSE06's charge +4, +3, +2 and +1 the passivant isn't bonded to W271, as it is in the rest. A level between the two sorts moves the passivant, which may have a barrier. With the passivant: In charge 0 the atoms ended in different forms in HSE06 and r²SCAN, so part of their difference is one of structure.", "HSE06": -0.14, "HISS": -0.14, "r²SCAN": 0.18}], "agreement": {"margin": 0.05, "all methods": {"on_each_member's_sign": {"agree": 1, "disagree": 2}, "on_each_pair's_order": {"agree": 2, "disagree": 1}}, "HISS against HSE06": {"on_each_member's_sign": {"agree": 3, "disagree": 0}, "on_each_pair's_order": {"agree": 3, "disagree": 0}, "mean_difference": -0.2, "mean_absolute_difference_as_percent_of_the_mean_size": 55.6, "mean_absolute_difference_in_changes_between_members_as_percent_of_their_mean_size": 60.7}, "r²SCAN against HSE06": {"on_each_member's_sign": {"agree": 1, "disagree": 2}, "on_each_pair's_order": {"agree": 2, "disagree": 1}, "mean_difference": 0.38, "mean_absolute_difference_as_percent_of_the_mean_size": 105.6, "mean_absolute_difference_in_changes_between_members_as_percent_of_their_mean_size": 35.7}}}, {"quantity": "the level +4/+3 with the passivant, in eV over the valence edge of β-Ga₂O₃", "methods_and_checks": ["Plane-wave PAW DFT, with waves that fade out about a cutoff of 510 eV and end at 561, the one k-point (¼, ¼, ¼) and 0.01 eV of Gaussian smearing. The meta-GGA r²SCAN and the screened hybrid HSE06 each relaxed all the atoms, at a fixed lattice. The learned potential PET-MAD proposed the forms. Each defect is in its lowest held charge, and a group such as OH is whole unless a note says otherwise. A layer's band edges are calculated apart, in the same functional on a k-mesh, and lined up by the potential at its inner atoms. They are the bulk material's, and lack a thin layer's confinement, though a monolayer's are those of the lone sheet. A crystal's have r²SCAN's shift from spin–orbit coupling, which nothing else has, and a glass's lie in the tails of its bands. Against 10 measured activation energies of H₂'s reaction with dangling bonds and of the H's loss, with zero-point terms, HSE06 was 0.35 eV off on average (16% of their size). That missed our marks, but beat predicting no change between like cases. The others' mean misses were: HISS 0.36 eV (17%), r²SCAN 0.39 eV (18%). At the Si and Ge of a channel, its barriers counted from H₂ in the gas were on average 0.33 eV too low (21%), and its energies to free an H atom 0.48 eV too high (18%). Some of the measured barriers count from H₂ dissolved in the oxide, which could move that first error by 0.1 eV (6%) either way. Those are all in Si, SiGe, SiC or SiO₂, and no other material's, passivant's or step's energy was checked. r²SCAN's anharmonic X–H stretches were on average 2.6% from 12 measured ones, some of them on free surfaces. That failed our check, as it did no better between like cases than predicting no change. Against 10 measured levels of dangling bonds at Si and SiC under SiO₂, HSE06 was 0.58 eV off on average (28% of the gap). That failed our check, as it did no better between like cases than predicting no change. On Si its +1/0 levels were on average 0.31 eV too low (28%), and its 0/−1 levels 0.13 eV too high (12%). On SiC those of a C adatom over a second-layer C, which may not be the measured centre, were 2.01 eV too high (62%). Against 46 measured levels of main-group defects in bulk crystals, placed in the middle of such stacks' channels, HSE06 gave a value for 43, and was 0.13 eV off on average (7% of the gap). That missed our marks, but beat predicting no change between like cases. Against 24 measured levels of transition metals placed likewise, HSE06 was 0.18 eV off on average (13% of the gap). That passed our check. Against 9 measured levels in insulators, which are less surely assigned, HSE06 gave a value for 7, and was 0.54 eV off on average (8% of the insulator's calculated gap), mostly too low. That missed our marks, but beat predicting no change between like cases. Against 36 measured valence offsets at insulators, HSE06 was 0.73 eV off on average (36% of their size), mostly too low. That missed our marks, but beat predicting no change between like cases. HSE06's isotropic hyperfine couplings were a median of 22% from 9 measured ones. That missed our marks, but beat predicting no change between like cases. For amorphous Al₂O₃ on β-Ga₂O₃(-201), the HSE06 barrier for holes from β-Ga₂O₃ into amorphous Al₂O₃, as a mean over its interfaces, is 0.77 eV (14% of the latter layer's calculated gap) under the median of 3 laboratories' measurements, which span 0.8 eV. On amorphous Al₂O₃ on β-Ga₂O₃(-201): The Al₂O₃ has partly ordered, following the crystal, with its O in five planes, so it is no true glass, though its band edges are taken as the glass's."], "members": [{"member": "at a depth of 0.3 Å (Ga59, which was bonded to four O)", "note": "In HSE06's charge +4, +3 and +2 the passivant isn't bonded to W271, as it is in the rest. A level between the two sorts moves the passivant, which may have a barrier. With the passivant: In HSE06 these atoms have left their sites in the clean stack, by up to 2.7 Å: in charge −1, −2 and −3, O143. The energies and levels of such a charge include that rearrangement. With the passivant: In charge +2 the atoms ended in different forms in HSE06 and r²SCAN, so part of their difference is one of structure.", "HSE06": 2.41, "HISS": 2.95, "TASK": 1.62, "r²SCAN": 1.6}, {"member": "at a depth of 2.3 Å (Ga49, which was bonded to six O)", "note": "In HSE06's charge +4, +3, +2 and +1 the passivant isn't bonded to W271, as it is in the rest. A level between the two sorts moves the passivant, which may have a barrier. Bare: In charge +2 the atoms ended in different forms in HSE06 and r²SCAN, so part of their difference is one of structure. With the passivant: In charge +1 the atoms ended in different forms in HSE06 and r²SCAN, so part of their difference is one of structure.", "HSE06": 2.19, "HISS": 2.61, "TASK": 1.72, "r²SCAN": 1.45}, {"member": "at a depth of 7.0 Å (Ga29, which was bonded to six O)", "note": "In HSE06's charge +4, +3, +2 and +1 the passivant isn't bonded to W271, as it is in the rest. A level between the two sorts moves the passivant, which may have a barrier. With the passivant: In charge 0 the atoms ended in different forms in HSE06 and r²SCAN, so part of their difference is one of structure.", "HSE06": 1.68, "HISS": 2.07, "TASK": 1.12, "r²SCAN": 0.96}], "agreement": {"margin": 0.05, "HISS against HSE06": {"on_each_member's_sign": {"agree": 3, "disagree": 0}, "on_each_pair's_order": {"agree": 3, "disagree": 0}, "mean_difference": 0.45, "mean_absolute_difference_as_percent_of_the_mean_size": 21.5, "mean_absolute_difference_in_changes_between_members_as_percent_of_their_mean_size": 20.5}, "TASK against HSE06": {"on_each_member's_sign": {"agree": 3, "disagree": 0}, "on_each_pair's_order": {"agree": 2, "disagree": 1}, "mean_difference": -0.607, "mean_absolute_difference_as_percent_of_the_mean_size": 29.0, "mean_absolute_difference_in_changes_between_members_as_percent_of_their_mean_size": 43.8}, "r²SCAN against HSE06": {"on_each_member's_sign": {"agree": 3, "disagree": 0}, "on_each_pair's_order": {"agree": 3, "disagree": 0}, "mean_difference": -0.757, "mean_absolute_difference_as_percent_of_the_mean_size": 36.1, "mean_absolute_difference_in_changes_between_members_as_percent_of_their_mean_size": 12.3}}}, {"quantity": "the level +3/+2 with the passivant, in eV over the valence edge of β-Ga₂O₃", "methods_and_checks": ["Plane-wave PAW DFT, with waves that fade out about a cutoff of 510 eV and end at 561, the one k-point (¼, ¼, ¼) and 0.01 eV of Gaussian smearing. The meta-GGA r²SCAN and the screened hybrid HSE06 each relaxed all the atoms, at a fixed lattice. The learned potential PET-MAD proposed the forms. Each defect is in its lowest held charge, and a group such as OH is whole unless a note says otherwise. A layer's band edges are calculated apart, in the same functional on a k-mesh, and lined up by the potential at its inner atoms. They are the bulk material's, and lack a thin layer's confinement, though a monolayer's are those of the lone sheet. A crystal's have r²SCAN's shift from spin–orbit coupling, which nothing else has, and a glass's lie in the tails of its bands. Against 10 measured activation energies of H₂'s reaction with dangling bonds and of the H's loss, with zero-point terms, HSE06 was 0.35 eV off on average (16% of their size). That missed our marks, but beat predicting no change between like cases. The others' mean misses were: HISS 0.36 eV (17%), r²SCAN 0.39 eV (18%). At the Si and Ge of a channel, its barriers counted from H₂ in the gas were on average 0.33 eV too low (21%), and its energies to free an H atom 0.48 eV too high (18%). Some of the measured barriers count from H₂ dissolved in the oxide, which could move that first error by 0.1 eV (6%) either way. Those are all in Si, SiGe, SiC or SiO₂, and no other material's, passivant's or step's energy was checked. r²SCAN's anharmonic X–H stretches were on average 2.6% from 12 measured ones, some of them on free surfaces. That failed our check, as it did no better between like cases than predicting no change. Against 10 measured levels of dangling bonds at Si and SiC under SiO₂, HSE06 was 0.58 eV off on average (28% of the gap). That failed our check, as it did no better between like cases than predicting no change. On Si its +1/0 levels were on average 0.31 eV too low (28%), and its 0/−1 levels 0.13 eV too high (12%). On SiC those of a C adatom over a second-layer C, which may not be the measured centre, were 2.01 eV too high (62%). Against 46 measured levels of main-group defects in bulk crystals, placed in the middle of such stacks' channels, HSE06 gave a value for 43, and was 0.13 eV off on average (7% of the gap). That missed our marks, but beat predicting no change between like cases. Against 24 measured levels of transition metals placed likewise, HSE06 was 0.18 eV off on average (13% of the gap). That passed our check. Against 9 measured levels in insulators, which are less surely assigned, HSE06 gave a value for 7, and was 0.54 eV off on average (8% of the insulator's calculated gap), mostly too low. That missed our marks, but beat predicting no change between like cases. Against 36 measured valence offsets at insulators, HSE06 was 0.73 eV off on average (36% of their size), mostly too low. That missed our marks, but beat predicting no change between like cases. HSE06's isotropic hyperfine couplings were a median of 22% from 9 measured ones. That missed our marks, but beat predicting no change between like cases. For amorphous Al₂O₃ on β-Ga₂O₃(-201), the HSE06 barrier for holes from β-Ga₂O₃ into amorphous Al₂O₃, as a mean over its interfaces, is 0.77 eV (14% of the latter layer's calculated gap) under the median of 3 laboratories' measurements, which span 0.8 eV. On amorphous Al₂O₃ on β-Ga₂O₃(-201): The Al₂O₃ has partly ordered, following the crystal, with its O in five planes, so it is no true glass, though its band edges are taken as the glass's."], "members": [{"member": "at a depth of 0.3 Å (Ga59, which was bonded to four O)", "note": "In HSE06 these two charges are never the lowest together. In HSE06's charge +4, +3 and +2 the passivant isn't bonded to W271, as it is in the rest. A level between the two sorts moves the passivant, which may have a barrier. With the passivant: In HSE06 these atoms have left their sites in the clean stack, by up to 2.7 Å: in charge −1, −2 and −3, O143. The energies and levels of such a charge include that rearrangement. With the passivant: In charge +2 the atoms ended in different forms in HSE06 and r²SCAN, so part of their difference is one of structure.", "HSE06": 3.18, "HISS": 3.78, "TASK": 2.14, "r²SCAN": 2.25}, {"member": "at a depth of 2.3 Å (Ga49, which was bonded to six O)", "note": "In HSE06's charge +4, +3, +2 and +1 the passivant isn't bonded to W271, as it is in the rest. A level between the two sorts moves the passivant, which may have a barrier. Bare: In charge +2 the atoms ended in different forms in HSE06 and r²SCAN, so part of their difference is one of structure. With the passivant: In charge +1 the atoms ended in different forms in HSE06 and r²SCAN, so part of their difference is one of structure.", "HSE06": 2.97, "HISS": 3.44, "TASK": 2.44, "r²SCAN": 2.24}, {"member": "at a depth of 7.0 Å (Ga29, which was bonded to six O)", "note": "In HSE06's charge +4, +3, +2 and +1 the passivant isn't bonded to W271, as it is in the rest. A level between the two sorts moves the passivant, which may have a barrier. With the passivant: In charge 0 the atoms ended in different forms in HSE06 and r²SCAN, so part of their difference is one of structure.", "HSE06": 2.56, "HISS": 2.91, "TASK": 1.85, "r²SCAN": 1.85}], "agreement": {"margin": 0.05, "HISS against HSE06": {"on_each_member's_sign": {"agree": 3, "disagree": 0}, "on_each_pair's_order": {"agree": 3, "disagree": 0}, "mean_difference": 0.473, "mean_absolute_difference_as_percent_of_the_mean_size": 16.3, "mean_absolute_difference_in_changes_between_members_as_percent_of_their_mean_size": 40.3}, "TASK against HSE06": {"on_each_member's_sign": {"agree": 3, "disagree": 0}, "on_each_pair's_order": {"agree": 2, "disagree": 1}, "mean_difference": -0.76, "mean_absolute_difference_as_percent_of_the_mean_size": 26.2, "mean_absolute_difference_in_changes_between_members_as_percent_of_their_mean_size": 82.3}, "r²SCAN against HSE06": {"on_each_member's_sign": {"agree": 3, "disagree": 0}, "on_each_pair's_order": {"agree": 2, "disagree": 0, "too_close_to_tell": 1}, "mean_difference": -0.79, "mean_absolute_difference_as_percent_of_the_mean_size": 27.2, "mean_absolute_difference_in_changes_between_members_as_percent_of_their_mean_size": 35.5}}}, {"quantity": "the level +2/+1 with the passivant, in eV over the valence edge of β-Ga₂O₃", "methods_and_checks": ["Plane-wave PAW DFT, with waves that fade out about a cutoff of 510 eV and end at 561, the one k-point (¼, ¼, ¼) and 0.01 eV of Gaussian smearing. The meta-GGA r²SCAN and the screened hybrid HSE06 each relaxed all the atoms, at a fixed lattice. The learned potential PET-MAD proposed the forms. Each defect is in its lowest held charge, and a group such as OH is whole unless a note says otherwise. A layer's band edges are calculated apart, in the same functional on a k-mesh, and lined up by the potential at its inner atoms. They are the bulk material's, and lack a thin layer's confinement, though a monolayer's are those of the lone sheet. A crystal's have r²SCAN's shift from spin–orbit coupling, which nothing else has, and a glass's lie in the tails of its bands. Against 10 measured activation energies of H₂'s reaction with dangling bonds and of the H's loss, with zero-point terms, HSE06 was 0.35 eV off on average (16% of their size). That missed our marks, but beat predicting no change between like cases. The others' mean misses were: HISS 0.36 eV (17%), r²SCAN 0.39 eV (18%). At the Si and Ge of a channel, its barriers counted from H₂ in the gas were on average 0.33 eV too low (21%), and its energies to free an H atom 0.48 eV too high (18%). Some of the measured barriers count from H₂ dissolved in the oxide, which could move that first error by 0.1 eV (6%) either way. Those are all in Si, SiGe, SiC or SiO₂, and no other material's, passivant's or step's energy was checked. r²SCAN's anharmonic X–H stretches were on average 2.6% from 12 measured ones, some of them on free surfaces. That failed our check, as it did no better between like cases than predicting no change. Against 10 measured levels of dangling bonds at Si and SiC under SiO₂, HSE06 was 0.58 eV off on average (28% of the gap). That failed our check, as it did no better between like cases than predicting no change. On Si its +1/0 levels were on average 0.31 eV too low (28%), and its 0/−1 levels 0.13 eV too high (12%). On SiC those of a C adatom over a second-layer C, which may not be the measured centre, were 2.01 eV too high (62%). Against 46 measured levels of main-group defects in bulk crystals, placed in the middle of such stacks' channels, HSE06 gave a value for 43, and was 0.13 eV off on average (7% of the gap). That missed our marks, but beat predicting no change between like cases. Against 24 measured levels of transition metals placed likewise, HSE06 was 0.18 eV off on average (13% of the gap). That passed our check. Against 9 measured levels in insulators, which are less surely assigned, HSE06 gave a value for 7, and was 0.54 eV off on average (8% of the insulator's calculated gap), mostly too low. That missed our marks, but beat predicting no change between like cases. Against 36 measured valence offsets at insulators, HSE06 was 0.73 eV off on average (36% of their size), mostly too low. That missed our marks, but beat predicting no change between like cases. HSE06's isotropic hyperfine couplings were a median of 22% from 9 measured ones. That missed our marks, but beat predicting no change between like cases. For amorphous Al₂O₃ on β-Ga₂O₃(-201), the HSE06 barrier for holes from β-Ga₂O₃ into amorphous Al₂O₃, as a mean over its interfaces, is 0.77 eV (14% of the latter layer's calculated gap) under the median of 3 laboratories' measurements, which span 0.8 eV. On amorphous Al₂O₃ on β-Ga₂O₃(-201): The Al₂O₃ has partly ordered, following the crystal, with its O in five planes, so it is no true glass, though its band edges are taken as the glass's."], "members": [{"member": "at a depth of 0.3 Å (Ga59, which was bonded to four O)", "note": "In HSE06 these two charges are never the lowest together. In HSE06's charge +4, +3 and +2 the passivant isn't bonded to W271, as it is in the rest. A level between the two sorts moves the passivant, which may have a barrier. With the passivant: In HSE06 these atoms have left their sites in the clean stack, by up to 2.7 Å: in charge −1, −2 and −3, O143. The energies and levels of such a charge include that rearrangement. With the passivant: In charge +2 the atoms ended in different forms in HSE06 and r²SCAN, so part of their difference is one of structure.", "HSE06": 3.13, "HISS": 4.0, "TASK": 2.34, "r²SCAN": 2.14}, {"member": "at a depth of 2.3 Å (Ga49, which was bonded to six O)", "note": "In HSE06 these two charges are never the lowest together. In HSE06's charge +4, +3, +2 and +1 the passivant isn't bonded to W271, as it is in the rest. A level between the two sorts moves the passivant, which may have a barrier. Bare: In charge +2 the atoms ended in different forms in HSE06 and r²SCAN, so part of their difference is one of structure. With the passivant: In charge +1 the atoms ended in different forms in HSE06 and r²SCAN, so part of their difference is one of structure.", "HSE06": 4.17, "HISS": 4.79, "TASK": 3.48, "r²SCAN": 3.24}, {"member": "at a depth of 7.0 Å (Ga29, which was bonded to six O)", "note": "In HSE06's charge +4, +3, +2 and +1 the passivant isn't bonded to W271, as it is in the rest. A level between the two sorts moves the passivant, which may have a barrier. With the passivant: In charge 0 the atoms ended in different forms in HSE06 and r²SCAN, so part of their difference is one of structure.", "HSE06": 3.58, "HISS": 4.11, "TASK": 2.84, "r²SCAN": 2.81}], "agreement": {"margin": 0.05, "HISS against HSE06": {"on_each_member's_sign": {"agree": 3, "disagree": 0}, "on_each_pair's_order": {"agree": 3, "disagree": 0}, "mean_difference": 0.673, "mean_absolute_difference_as_percent_of_the_mean_size": 18.6, "mean_absolute_difference_in_changes_between_members_as_percent_of_their_mean_size": 32.7}, "TASK against HSE06": {"on_each_member's_sign": {"agree": 3, "disagree": 0}, "on_each_pair's_order": {"agree": 3, "disagree": 0}, "mean_difference": -0.74, "mean_absolute_difference_as_percent_of_the_mean_size": 20.4, "mean_absolute_difference_in_changes_between_members_as_percent_of_their_mean_size": 9.6}, "r²SCAN against HSE06": {"on_each_member's_sign": {"agree": 3, "disagree": 0}, "on_each_pair's_order": {"agree": 3, "disagree": 0}, "mean_difference": -0.897, "mean_absolute_difference_as_percent_of_the_mean_size": 24.7, "mean_absolute_difference_in_changes_between_members_as_percent_of_their_mean_size": 21.2}}}, {"quantity": "the level +1/0 with the passivant, in eV over the valence edge of β-Ga₂O₃", "methods_and_checks": ["Plane-wave PAW DFT, with waves that fade out about a cutoff of 510 eV and end at 561, the one k-point (¼, ¼, ¼) and 0.01 eV of Gaussian smearing. The meta-GGA r²SCAN and the screened hybrid HSE06 each relaxed all the atoms, at a fixed lattice. The learned potential PET-MAD proposed the forms. Each defect is in its lowest held charge, and a group such as OH is whole unless a note says otherwise. A layer's band edges are calculated apart, in the same functional on a k-mesh, and lined up by the potential at its inner atoms. They are the bulk material's, and lack a thin layer's confinement, though a monolayer's are those of the lone sheet. A crystal's have r²SCAN's shift from spin–orbit coupling, which nothing else has, and a glass's lie in the tails of its bands. Against 10 measured activation energies of H₂'s reaction with dangling bonds and of the H's loss, with zero-point terms, HSE06 was 0.35 eV off on average (16% of their size). That missed our marks, but beat predicting no change between like cases. The others' mean misses were: HISS 0.36 eV (17%), r²SCAN 0.39 eV (18%). At the Si and Ge of a channel, its barriers counted from H₂ in the gas were on average 0.33 eV too low (21%), and its energies to free an H atom 0.48 eV too high (18%). Some of the measured barriers count from H₂ dissolved in the oxide, which could move that first error by 0.1 eV (6%) either way. Those are all in Si, SiGe, SiC or SiO₂, and no other material's, passivant's or step's energy was checked. r²SCAN's anharmonic X–H stretches were on average 2.6% from 12 measured ones, some of them on free surfaces. That failed our check, as it did no better between like cases than predicting no change. Against 10 measured levels of dangling bonds at Si and SiC under SiO₂, HSE06 was 0.58 eV off on average (28% of the gap). That failed our check, as it did no better between like cases than predicting no change. On Si its +1/0 levels were on average 0.31 eV too low (28%), and its 0/−1 levels 0.13 eV too high (12%). On SiC those of a C adatom over a second-layer C, which may not be the measured centre, were 2.01 eV too high (62%). Against 46 measured levels of main-group defects in bulk crystals, placed in the middle of such stacks' channels, HSE06 gave a value for 43, and was 0.13 eV off on average (7% of the gap). That missed our marks, but beat predicting no change between like cases. Against 24 measured levels of transition metals placed likewise, HSE06 was 0.18 eV off on average (13% of the gap). That passed our check. Against 9 measured levels in insulators, which are less surely assigned, HSE06 gave a value for 7, and was 0.54 eV off on average (8% of the insulator's calculated gap), mostly too low. That missed our marks, but beat predicting no change between like cases. Against 36 measured valence offsets at insulators, HSE06 was 0.73 eV off on average (36% of their size), mostly too low. That missed our marks, but beat predicting no change between like cases. HSE06's isotropic hyperfine couplings were a median of 22% from 9 measured ones. That missed our marks, but beat predicting no change between like cases. For amorphous Al₂O₃ on β-Ga₂O₃(-201), the HSE06 barrier for holes from β-Ga₂O₃ into amorphous Al₂O₃, as a mean over its interfaces, is 0.77 eV (14% of the latter layer's calculated gap) under the median of 3 laboratories' measurements, which span 0.8 eV. On amorphous Al₂O₃ on β-Ga₂O₃(-201): The Al₂O₃ has partly ordered, following the crystal, with its O in five planes, so it is no true glass, though its band edges are taken as the glass's."], "members": [{"member": "at a depth of 0.3 Å (Ga59, which was bonded to four O)", "note": "In HSE06's charge +4, +3 and +2 the passivant isn't bonded to W271, as it is in the rest. A level between the two sorts moves the passivant, which may have a barrier. With the passivant: In HSE06 these atoms have left their sites in the clean stack, by up to 2.7 Å: in charge −1, −2 and −3, O143. The energies and levels of such a charge include that rearrangement. With the passivant: In charge +2 the atoms ended in different forms in HSE06 and r²SCAN, so part of their difference is one of structure.", "HSE06": 3.83, "HISS": 4.35, "TASK": 3.29, "r²SCAN": 3.08}, {"member": "at a depth of 2.3 Å (Ga49, which was bonded to six O)", "note": "In HSE06 these two charges are never the lowest together. In HSE06's charge +4, +3, +2 and +1 the passivant isn't bonded to W271, as it is in the rest. A level between the two sorts moves the passivant, which may have a barrier. Bare: In charge +2 the atoms ended in different forms in HSE06 and r²SCAN, so part of their difference is one of structure. With the passivant: In charge +1 the atoms ended in different forms in HSE06 and r²SCAN, so part of their difference is one of structure.", "HSE06": 3.97, "HISS": 5.01, "TASK": 2.86, "r²SCAN": 2.87}, {"member": "at a depth of 7.0 Å (Ga29, which was bonded to six O)", "note": "In HSE06's charge +4, +3, +2 and +1 the passivant isn't bonded to W271, as it is in the rest. A level between the two sorts moves the passivant, which may have a barrier. With the passivant: In charge 0 the atoms ended in different forms in HSE06 and r²SCAN, so part of their difference is one of structure.", "HSE06": 4.28, "HISS": 5.2, "TASK": 3.68, "r²SCAN": 3.14}], "agreement": {"margin": 0.05, "HISS against HSE06": {"on_each_member's_sign": {"agree": 3, "disagree": 0}, "on_each_pair's_order": {"agree": 3, "disagree": 0}, "mean_difference": 0.827, "mean_absolute_difference_as_percent_of_the_mean_size": 20.5, "mean_absolute_difference_in_changes_between_members_as_percent_of_their_mean_size": 115.6}, "TASK against HSE06": {"on_each_member's_sign": {"agree": 3, "disagree": 0}, "on_each_pair's_order": {"agree": 2, "disagree": 1}, "mean_difference": -0.75, "mean_absolute_difference_as_percent_of_the_mean_size": 18.6, "mean_absolute_difference_in_changes_between_members_as_percent_of_their_mean_size": 126.7}, "r²SCAN against HSE06": {"on_each_member's_sign": {"agree": 3, "disagree": 0}, "on_each_pair's_order": {"agree": 2, "disagree": 1}, "mean_difference": -0.997, "mean_absolute_difference_as_percent_of_the_mean_size": 24.8, "mean_absolute_difference_in_changes_between_members_as_percent_of_their_mean_size": 86.7}}}]}